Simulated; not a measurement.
{"formula": "GaSb", "space_group": "F-43m", "property": "a calculation that gave no result", "of": {"calculation": "a search for hops in a learned potential", "settings": {"ion": "Sb", "by": "interstitial"}}, "method": {"name": "a search for hops in a learned potential, for the crystal as relaxed in r²SCAN+rVV10", "program": "UPET 0.3.1, and the DFT code"}, "notes": ["The remaining notes are on the crystal's structure and ground state.", "Without spin–orbit coupling, a narrow gap in r²SCAN+rVV10 of a compound of Sb, Te, Hg or Tl can be too wide as well as too narrow.", "With spin–orbit coupling a gap in r²SCAN+rVV10 is usually too narrow, so it needn't be nearer the real one than the gap without."], "structure": {"cell": {"a": 6.104}, "sites": [["Ga", "4a", 0, 0, 0], ["Sb", "4c", 0.25, 0.25, 0.25]], "relaxed_in": "r²SCAN+rVV10", "starting_structure": "a calculated one from the Materials Project"}, "ground_state": {"method": "r²SCAN+rVV10", "program": "dft", "energy_above_hull_meV_per_atom": 0, "magnetic_order": "none"}, "notes_on_the_results": {"notes": ["No barrier is given for interstitial Sb, since the learned potential PET-MAD lets the extra Sb bond to another, as a neutral atom would and an ion wouldn't, so it may have missed the ion's own hops. So DFT had no sound path to calculate. The search ran in the learned potential PET-MAD, in a supercell of 54 atoms that repeats every 12.9 Å, with the crystal's lattice held. The interstitial and its saddles were then relaxed again in a cell of 324 atoms (22.4 Å), whose energies are given. The potential has no notion of charge. The interstitial can rest in several forms. Form A is a pair of Sb atoms 2.75 Å apart that share one Sb site. Form B, which is 0.29 eV higher, is at (0.25, 0.25, 0.75), with 4 Ga at 2.83 Å and 6 Sb at 3.11 to 3.15 Å. Form C, which is 0.24 eV higher, is at (0.12, 0.30, 0.70), with 2 Ga at 2.56 to 2.98 Å and 3 Sb at 2.71 to 3.13 Å. Form D, which is 0.46 eV higher, is at (0.00, 0.00, 0.50), with 4 Sb at 2.85 Å and 6 Ga at 3.14 Å. Energies are counted from the interstitial's lowest form. The interstitial's lowest hops are one from form A to form C, in which 2 atoms move together, by 1.81 and 1.53 Å, with its saddle at 0.36 eV; one from form A to form C, in which 2 atoms move together, by 2.04 and 1.53 Å, at 0.36 eV; one from form A to form C, in which 2 atoms move together, by 1.72 and 1.53 Å, at 0.37 eV; one from form A to form C, in which 2 atoms move together, by 2.11 and 1.53 Å, at 0.38 eV; one from form A to form A, in which 3 atoms move together, by 1.57, 1.53 and 1.53 Å, at 0.51 eV. Of 14 candidate hops, 7 were followed to a saddle. As the potential relaxes them, without DFT, the hops that it followed to a saddle cross the crystal in all three directions at 0.36 eV. That figure doesn't count as a value. Every barrier, place, length and energy here, but the perfect crystal's, comes from structures that the learned potential relaxed and DFT didn't. In the supercell the potential has 0.40 eV for the saddle that limits its own easiest path, and on the same structures, with no atom moved, a second potential, PET-OMat, has 0.22 eV."]}, "run_times": {"this_calculation": ["The learned potential PET-MAD, relaxations and nudged elastic bands for an interstitial's hops (55 atoms, at least 7 paths, minima and saddles relaxed again with 325 atoms): 4.5 min on 16 vCPUs (AMD EPYC)."]}}